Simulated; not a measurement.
{"formula": "Sc6Fe2Zn", "space_group": "Immm", "property": "electric field gradients and quadrupole couplings", "method": {"name": "r²SCAN", "program": "dft", "known_error": "In our tests on 74 crystals, none a known magnet or with a U, 83 quadrupole couplings lay typically 10% from the measured ones, but small ones can be far off, and in four salts with nearly degenerate d orbitals Fe's Mössbauer splittings were mostly 1.6 to 3 times too large."}, "notes": ["The gradients are for atoms at rest. Vzz is the tensor's principal value of largest size. A coupling is the size of eQVzz/h, for the isotope's tabulated quadrupole moment Q (Stone, IAEA, INDC(NDS)-0833, 2021). A site's number counts its element's sites in the structure's order.", "The gradients are those of the magnetic state, whose order, uneven filling of the orbitals or slight distortion can give a site a gradient or an asymmetry that the structure's symmetry forbids. Where it makes a site's atoms differ, the largest is given. An NQR line leaves out the hyperfine field of that order, which would split it.", "The remaining notes are on the crystal's structure and ground state.", "r²SCAN puts the magnetic metals Cr, Fe and Co too low in energy beside many of their compounds, so one that has been made can seem unstable, most of all where that element is among its competing phases.", "r²SCAN can give a metal moments that are too large, or that the real one lacks, and can choose the wrong order."], "values": {"sites": {"Sc1": {"Vzz_1e21_V_per_m2": 2.41, "asymmetry": 0.73, "Vzz_axis": "along a", "isotope": "45Sc", "quadrupole_coupling_size_MHz": 12.8, "highest_NQR_line_MHz": 2.59}, "Sc2": {"Vzz_1e21_V_per_m2": -1.18, "asymmetry": 0.62, "Vzz_axis": "at 40° to its shortest bond (to Fe)", "isotope": "45Sc", "quadrupole_coupling_size_MHz": 6.3, "highest_NQR_line_MHz": 1.3}, "Sc3": {"Vzz_1e21_V_per_m2": -3.28, "asymmetry": 0.21, "Vzz_axis": "towards a neighbouring Fe", "isotope": "45Sc", "quadrupole_coupling_size_MHz": 17.4, "highest_NQR_line_MHz": 3.72}, "Fe1": {"Vzz_1e21_V_per_m2": 5.56, "asymmetry": 0.5}, "Fe2": {"Vzz_1e21_V_per_m2": -2.12, "asymmetry": 0.38}, "Zn1": {"Vzz_1e21_V_per_m2": -3.11, "asymmetry": 0.77, "isotope": "67Zn", "quadrupole_coupling_size_MHz": 9.18, "highest_NQR_line_MHz": 2.53}, "Zn2": {"Vzz_1e21_V_per_m2": -1.65, "asymmetry": 0.03, "isotope": "67Zn", "quadrupole_coupling_size_MHz": 4.85, "highest_NQR_line_MHz": 1.46}}}, "structure": {"cell": {"a": 8.922, "b": 8.736, "c": 9.285}, "sites": [["Sc", "8l", 0, 0.3003, 0.241], ["Sc", "8m", 0.2081, 0, 0.1815], ["Sc", "8n", 0.2778, 0.3179, 0], ["Fe", "4g", 0, 0.1313, 0], ["Fe", "4i", 0, 0, 0.3817], ["Zn", "2b", 0, 0.5, 0.5], ["Zn", "2d", 0.5, 0, 0.5]], "relaxed_in": "r²SCAN", "starting_structure": "a calculated one from the Alexandria database"}, "ground_state": {"method": "r²SCAN", "program": "dft", "energy_above_hull_meV_per_atom": 70, "magnetic_order": "ferromagnetic"}, "notes_on_the_results": {"notes": ["At Fe1, Fe2, Zn1 and Zn2, a coarser mesh of k-points may change the gradient by up to a quarter, or by 0.04 × 10²¹ V/m² where it is small."]}, "run_times": {"this_property": ["r²SCAN single point with electric field gradients, 2 runs (18 atoms, spin-polarised): 68 s (256 k-points) and 1.7 min (500 k-points) on 16 vCPUs (AMD EPYC)."]}}